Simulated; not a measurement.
{"formula": "BaMn2Ga9", "space_group": "P6/mmm", "property": "altermagnetism and spin splitting", "method": {"name": "r²SCAN", "program": "dft", "known_error": "Its classing of a given order agreed with a second analysis for all 137 antiferromagnets in our tests, so it is as sure as the calculated order and structure."}, "notes": ["The remaining notes are on the crystal's structure and ground state.", "r²SCAN can give a metal moments that are too large, or that the real one lacks, and can choose the wrong order."], "structure": {"cell": {"a": 8.14, "c": 3.932}, "sites": [["Ba", "1a", 0, 0, 0], ["Mn", "2c", "1/3", "2/3", 0], ["Ga", "3f", 0.5, 0, 0], ["Ga", "6m", 0.2098, 0.4196, 0.5]], "relaxed_in": "r²SCAN", "starting_structure": "a calculated one, made by putting other elements into a structure from the Materials Project or the Crystallography Open Database and relaxing it with the learned potential PET-OMat"}, "values": {"is_altermagnet": false, "largest_spin_moment_within_a_sphere_μB": 2.53}, "ground_state": {"method": "r²SCAN", "program": "dft", "energy_above_hull_meV_per_atom": 86, "magnetic_order": "antiferromagnetic"}, "notes_on_the_results": {"notes": ["In the calculated order, spins are parallel out to 3.93 Å, and opposed in all of the Mn–Mn pairs at 4.70 Å and in all at 6.13 Å. The real crystal's pattern can be another.", "It isn't an altermagnet, since an inversion takes one spin's atoms to the other's, which makes the two spins' bands the same at every k-point. None of the orders that were searched is one."]}}